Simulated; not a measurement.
{"formula": "MgCoIn", "space_group": "Pmmm", "property": "optical response and colour of a metal", "method": {"name": "r²SCAN", "program": "dft", "known_error": "In our tests on 21 metals, its reflectance near 633 nm missed the measured one by 4 percentage points in the median, but by 19 to 28 in copper, TiN and AuAl₂, and in an earlier test by 38 in VN."}, "notes": ["The spectrum is that of independent particles, without local fields or spin–orbit coupling. The free electrons' damping isn't calculated, but taken as 0.1 eV. The transitions between bands are smeared by 0.1 eV, and their lifetimes, which would smooth peaks and dips, are left out.", "A reflectance is a flat surface's at normal incidence, and the colour is that of its mirror reflection in daylight. They and ε are means over polarisations. The film is free-standing and has that mean ε, and the sunlight is AM1.5G. The sphere is far smaller than the wavelength, and a value for a range is a mean over photon energy.", "These are the figures of the magnetic order that is given, and can change much with that order. The plasma energy and colour can be far off if the moments are false.", "The remaining notes are on the crystal's structure and ground state.", "r²SCAN puts the magnetic metals Cr, Fe and Co too low in energy beside many of their compounds, so one that has been made can seem unstable, most of all where that element is among its competing phases.", "r²SCAN can give a metal moments that are too large, or that the real one lacks, and can choose the wrong order."], "caution": "Some of these results are doubtful; see the notes after them.", "structure": {"cell": {"a": 2.924, "b": 4.336, "c": 4.529}, "sites": [["Mg", "1a", 0, 0, 0], ["Co", "1d", 0.5, 0, 0.5], ["In", "1g", 0, 0.5, 0.5]], "relaxed_in": "r²SCAN", "starting_structure": "a calculated one from the Alexandria database"}, "values": {"unscreened_plasma_energy_of_free_electrons_eV": null, "polarisation_of_plasmon_and_onset": "none, as they are those of the mean ε", "lowest_plasmon_eV": null, "interband_onset_eV": null, "reflectance_percent": {"450 nm": 52, "550 nm": 56, "633 nm": 57, "650 nm": 59}, "permittivity_at_633_nm": {"ε1": -3.8, "ε2": 20}, "interband_ε2": {"0.5 eV": 15, "0.75 eV": 16, "1 eV": 29, "1.25 eV": 45, "1.5 eV": 48, "2 eV": 20, "3 eV": 11, "5 eV": 5.6}, "plasmonic_quality_−ε1/ε2_at_633_nm": 0.19, "colour_CIELAB": {"L*": 80, "a*": -2, "b*": 4, "C*": 4}, "sunlight_absorbed_by_an_opaque_piece_percent": 42, "daylight_through_a_10_nm_film_percent": 25, "width_of_hyperbolic_range_eV": 0.0, "absorption_of_a_small_sphere_in_water_um2_per_um3": {"400 to 700 nm": 18, "700 to 1350 nm": 2.9}, "mean_interband_ε2_from_800_to_2500_nm": 31}, "ground_state": {"method": "r²SCAN", "program": "dft", "energy_above_hull_meV_per_atom": 142, "magnetic_order": "antiferromagnetic"}, "notes_on_the_results": {"notes": ["In this method it is a semimetal, whose few free carriers depend on how the Fermi level is smeared. Their plasma energy comes out about 1.1 eV (1.1 along a, 1.2 along b and 1.0 along c), which is too rough to count as a value, and the plasmon gets none either.", "Up to 8 eV, the mean ε₂ of the transitions between bands has local peaks of 49 at 1.4 eV and 14 at 3.6 eV. It is already over 1 at 0.3 eV, the lowest energy that is looked at, so no onset is given.", "At 633 nm, by axis, ε is 3.4 + 16i along a, −9.6 + 27i along b and −5.3 + 17i along c. Depending on the polarisation, it reflects 47% along a, 66% along b and 58% along c, a contrast of 18 points by the unrounded values.", "Between 0.5 and 5 eV, a small sphere of it in water absorbs with its most prominent peak at 3.04 eV, where its cross-section for each volume is 28 μm² per μm³ and ε is 1.1 + 6.1i for the polarisation that absorbs most. By 5 eV that cross-section has risen further, to 83. The sphere's plasmon needs ε₁ near −3.5 and a small ε₂.", "From 2.93 eV to 3.92 eV, ε₁ is negative for one polarisation and positive for another, and that is the widest of several such stretches. But to count as hyperbolic it has to be larger in size than ε₂ in both, and no such range is 0.05 eV wide. Within that stretch it comes nearest at 3.61 eV, where ε is −3.5 + 17i along a, −4.7 + 15i along b and 2.8 + 9.4i along c."]}, "run_times": {"this_property": ["r²SCAN single point with independent-particle optics (6 atoms, 768 k-points, 384-point k-mesh for the optics, 85 bands, k·p interpolation between the k-points, spin-polarised): 1.9 min on 4 vCPUs (AMD EPYC)."]}}